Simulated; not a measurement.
{"formula": "Mg3Rh2CuIn3", "space_group": "P-62m", "property": "Bader charges", "method": {"name": "r²SCAN, with Bader's analysis of the density", "program": "our DFT code", "known_error": "In our tests on over 100 crystals, our DFT code's and VASP's mean charges of an element differed by 0.01 e in the median, and by about 0.3 e at most, in perchlorates, where our DFT code's match a calculation with all the electrons."}, "notes": ["A Bader charge is not an oxidation state: in a salt it's usually smaller, and in an alloy it also counts how the atoms share the space.", "Our own script averages the atoms' charges, and gives any maximum of the density on a bond between two like atoms of a non-metal or metalloid to those atoms.", "Electrons between the atoms, as in an electride, count as an atom's unless the density has a maximum there."], "structure": {"cell": {"a": 7.623, "c": 3.18}, "sites": [["Mg", "3f", 0.3872, 0, 0], ["Rh", "2d", "1/3", "2/3", 0.5], ["Cu", "1a", 0, 0, 0], ["In", "3g", 0.714, 0, 0.5]], "relaxed_in": "r²SCAN", "starting_structure": "a calculated one from the Alexandria database"}, "values": {"mean_charges_e": {"Mg": 1.58, "Rh": -1.7, "Cu": -0.71, "In": -0.2}, "mean_basin_volumes_Å3": {"Mg": 6.1, "Rh": 27.4, "Cu": 18.0, "In": 22.9}}, "ground_state": {"method": "r²SCAN", "program": "our DFT code", "energy_above_hull_meV_per_atom": 77, "magnetic_order": "none"}, "run_times": {"this_property": ["Our DFT code, r²SCAN single point with Bader charges (9 atoms, 784 k-points): 37 s on 4 vCPUs (AMD EPYC)."]}}